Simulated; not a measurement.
{"formula": "Dy3NiGaS7", "space_group": "P6_3", "property": "altermagnetism and spin splitting", "method": {"name": "r²SCAN", "program": "our DFT code", "known_error": "Its classing of a given order agreed with a second analysis for all 137 antiferromagnets in our tests, and r²SCAN overstated the largest splitting by 40% in the one metal that we set against photoemission (Yang et al., arXiv:2405.12575)."}, "notes": ["These values belong to the calculated collinear order, which may well not be the real one, and another order would have others.", "A mean splitting is over a k-mesh with points where symmetry allows no splitting, which in our tests made it typically 5% too low, and can hide most of a small one.", "The class leaves out the moments of the 4f electrons that are held in the core, and so holds only while those have no order of their own.", "The remaining notes are on the crystal's structure and ground state.", "Dy is calculated as trivalent, with its 4f electrons held in the core, so their moment and levels are left out. Its PAW file is pslibrary's, regenerated with an added f projector that was set by agreement with VASP.", "r²SCAN can choose the wrong magnetic order, or give one to a crystal that really has none."], "caution": "Some of these results are doubtful; see the notes after them.", "values": {"is_altermagnet_without_4f_moments": true, "largest_spin_moment_within_a_sphere_without_4f_moments_μB": 1.36, "wave_type": "g", "mean_splitting_in_the_top_1_eV_of_filled_states_eV": 0.025, "mean_splitting_in_the_bottom_1_eV_of_empty_states_eV": 0.012, "largest_splitting_in_those_filled_states_eV": 0.107, "is_clearly_below_other_sorts_of_order": false, "best_other_order_less_best_altermagnet_meV_per_magnetic_atom": -0.1}, "structure": {"cell": {"a": 9.555, "c": 6.143}, "sites": [["Dy", "6c", 0.1564, 0.3763, 0], ["Ni", "2a", 0, 0, 0.3331], ["Ga", "2b", "1/3", "2/3", 0.4264], ["S", "2b", "1/3", "2/3", 0.7913], ["S", "6c", 0.0875, 0.5666, 0.2691], ["S", "6c", 0.1014, 0.2322, 0.5937]], "relaxed_in": "r²SCAN", "starting_structure": "a calculated one from the Materials Project"}, "ground_state": {"method": "r²SCAN", "program": "our DFT code", "energy_above_hull_meV_per_atom": 1, "magnetic_order_without_4f_moments": "antiferromagnetic"}, "notes_on_the_results": {"notes": ["In the calculated order, spins are opposed in all of the Ni–Ni pairs at 3.07 Å. The real crystal's pattern can be another.", "It is an altermagnet, of g-wave type. No translation or inversion takes one spin's atoms to the other's, but a sixfold screw rotation does. So the two spins' bands are split, with a sign that changes across four surfaces through Γ. Of the orders that were searched, the best that isn't an altermagnet lies within 0.5 meV per Ni of it, which is too close to rank. That compares the best order of each sort on the structure and k-points of the search's rougher runs, and so leaves out what each gains by relaxing. The two oppose about the same shares of the near pairs of spins, so a list of orders by those shares may show them as one. An order that alternates from cell to cell is no altermagnet. For each of the 3 distinct ways to double the cell, the one that is most like this order was also run, with no atom moved from this order's own relaxed structure. The lowest of those, which alternates across the (100) planes, lies within 0.5 meV per Ni of it, which is too close to rank. The energy that is given for the best other order counts the lowest of the doubled cells too.", "The splittings leave out spin–orbit coupling, and are between each band and the same band of the other spin at its k-point. The largest splitting found in the top 1 eV of the filled states is 0.11 eV, between −0.12 and −0.01 eV from the valence top, at a point near k = (0.24, 0.04, 0.23). Bands are paired in order of energy, which understates a splitting where they cross. Here k is in the reciprocal axes of the conventional cell.", "The remaining notes are on the crystal's structure and ground state.", "Without a U, the gap in r²SCAN of a compound with moments on an open d shell can be several times too narrow."]}, "run_times": {"this_property": ["Our DFT code, r²SCAN single point, 4 runs (spin-polarised): from 32 s (24 atoms, 96 k-points) to 99 s (48 atoms, 48 k-points) on 16 vCPUs (AMD EPYC), summing to 4.0 min."]}}